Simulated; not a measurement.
{"formula": "Pt9In2Al", "space_group": "P4/mmm", "property": "plasma frequency and Fermi velocity", "method": {"name": "r²SCAN", "program": "The DFT code and BoltzTraP2 26.3.1", "known_error": "In our tests on 28 metals, its plasma frequencies missed the measured ones by 13% in the median and were mostly too high, most of all in the magnets Fe and FeSn, at 1.7 and 2.6 times the measured."}, "notes": ["BoltzTraP2 interpolated the bands from 1791 irreducible k-points. The sums over the Fermi surface are at 300 K, without spin–orbit coupling. The plasma frequency is Drude's, unscreened. All electrons are taken to have one mean free path λ, which isn't calculated. Correlations that make electrons heavier are left out."], "structure": {"cell": {"a": 3.972, "c": 11.937}, "sites": [["Pt", "1a", 0, 0, 0], ["Pt", "2e", 0, 0.5, 0.5], ["Pt", "2g", 0, 0, 0.3284], ["Pt", "4i", 0, 0.5, 0.1565], ["In", "2h", 0.5, 0.5, 0.3304], ["Al", "1c", 0.5, 0.5, 0]], "relaxed_in": "r²SCAN", "starting_structure": "a calculated one from the Alexandria database"}, "values": {"plasma_frequency_eV": 4.36, "rms_fermi_velocity_1e5_m_per_s": 3.99, "resistivity_times_mean_free_path_1e-16_ohm_m2": 11.5, "lowest_plasma_frequency_eV": 3.73, "highest_plasma_frequency_eV": 4.64, "resistivity_times_mean_free_path_along_best_axis_1e-16_ohm_m2": 10.1, "resistivity_times_mean_free_path_along_worst_axis_1e-16_ohm_m2": 16.1}, "ground_state": {"method": "r²SCAN", "program": "dft", "energy_above_hull_meV_per_atom": 7, "magnetic_order": "none"}, "notes_on_the_results": {"notes": ["The plasma frequency is 4.64 eV in the ab plane and 3.73 along c, with a root mean square of 4.36. On their own k-mesh, these sums have 0.72 states per eV and atom at the Fermi level.", "The resistivity times λ is 10.1 × 10⁻¹⁶ Ω m² in the ab plane and 16.1 along c, with a harmonic mean of 11.5."]}, "run_times": {"this_property": ["r²SCAN single point with band energies (12 atoms, 256 k-points, bands at 56 k-points): 20 s on 4 vCPUs (AMD EPYC).", "r²SCAN single point with band energies, 9 runs (12 atoms, 256 k-points): from 13 s (bands at 270 k-points) to 32 s (bands at 895 k-points) on 16 vCPUs (AMD EPYC), summing to 3.5 min.", "BoltzTraP2, band interpolation and Boltzmann transport, 5 runs (12 atoms, 9 bands): from 3 s (56 irreducible k-points) to 22 s (1,791 irreducible k-points) on 4 vCPUs (AMD EPYC), summing to 40 s.", "Together these used 59 vCPU-minutes."]}}